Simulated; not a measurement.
{"formula": "RhPtCu3", "space_group": "C2/m", "property": "relaxed structure and formation energy", "method": {"name": "r²SCAN", "program": "dft", "known_error": "On alloys and other crystals with few anions or none in our tests, it missed measured formation enthalpies by 0.05 eV per atom and volumes by 1.5% on average. Its competing phases and elements may have used any of our builds. Put on one zero, their energies agreed within 0.13 meV per atom in nine of ten, but about one magnetic run in fifty ended in another state."}, "notes": ["A learned potential took the relaxation's first steps, and DFT finished it. No distortion of lower symmetry was looked for, except any that an order of spins or orbitals brings, so the crystal may be unstable against one.", "The values with spin–orbit coupling rest on a further run, with no atom moved and the spins started along c. All the others leave it out.", "The hull is built from a list of measured and predicted phases of these elements, in the same method. Most of those were relaxed by a learned potential and then loosely by DFT, which in a few left the potential's cell as it was.", "In our tests the cohesive energies of 22 transition metals missed by 0.4 eV per atom on average, and a compound carries its elements' errors in proportion.", "The states at the Fermi level are averaged over about 0.1 eV.", "A label such as Cu1 counts that element's sites, in the structure's order.", "The formation energy is relative to fcc Rh, fcc Pt and fcc Cu.", "Our list of phases has no other structure of this formula, so none was compared."], "caution": "Some of these results are doubtful; see the notes after them.", "values": {"formation_energy_eV_per_atom": -0.052, "energy_above_hull_meV_per_atom": 76, "cohesive_energy_eV_per_atom": 4.61, "band_gap_eV": 0.0, "states_at_fermi_level_per_eV_per_atom": 0.61, "unenhanced_sommerfeld_coefficient_mJ_per_K2_per_mol_of_atoms": 1.45, "density_g_per_cm3": 12.6, "volume_Å3_per_atom": 12.87, "magnetic_order": "ferromagnetic", "kind_of_order_is_decided_in_this_method": false, "net_moment_μB_per_formula_unit": 0.24, "formation_energy_with_spin_orbit_eV_per_atom": -0.05, "band_gap_with_spin_orbit_eV": 0.0, "states_at_fermi_level_with_spin_orbit_per_eV_per_atom": 0.62, "dimensions_of_bonding": 3, "is_polar": false, "nearest_neighbours_Å": {"Cu–Cu": 2.49, "Rh–Rh": 2.53, "Rh–Cu": 2.57, "Pt–Cu": 2.62}, "neighbours": {"Rh": "3 Rh (1 at 2.53 and 2 at 2.68 Å), 7 Cu at 2.57 to 2.72 Å and 2 Pt at 2.64 Å [cuboctahedron]", "Pt": "6 Cu at 2.62 to 2.68 Å, 2 Rh at 2.64 Å and 4 Pt (2 at 2.68 and 2 at 2.72 Å) [cuboctahedron]", "Cu1": "9 Cu at 2.49 to 2.68 Å and 3 Pt (2 at 2.67 and 1 at 2.68 Å) [cuboctahedron]", "Cu2": "3 Rh (2 at 2.57 and 1 at 2.72 Å), 7 Cu at 2.57 to 2.68 Å and 2 Pt at 2.62 Å [cuboctahedron]", "Cu3": "7 Cu at 2.49 to 2.68 Å, 1 Pt at 2.63 Å and 4 Rh (2 at 2.65 and 2 at 2.68 Å) [cuboctahedron]"}, "lowest_mixture_of_other_formulas": [{"formula": "PtCu3", "space_group": "P4/mmm", "share_of_atoms": 0.8, "formation_energy_eV_per_atom": -0.16, "structure_is_by_analogy": true}, {"formula": "Rh", "share_of_atoms": 0.2}], "energy_above_that_mixture_meV_per_atom": 76}, "structure": {"cell": {"a": 13.583, "b": 2.681, "c": 7.307, "beta": 104.59}, "sites": [["Rh", "4i", 0.0963, 0, 0.0437], ["Pt", "4i", 0.3013, 0, 0.6569], ["Cu", "4i", 0.0971, 0, 0.5526], ["Cu", "4i", 0.3031, 0, 0.1476], ["Cu", "4i", 0.4984, 0, 0.2621]], "relaxed_in": "r²SCAN", "before_relaxation": {"source": "a calculated one from the Alexandria database", "space_group": "C2/m", "cell": {"a": 13.756, "b": 2.712, "c": 7.391, "beta": 104.58}, "sites": [["Rh", "4i", 0.0965, 0, 0.0443], ["Pt", "4i", 0.3011, 0, 0.6562], ["Cu", "4i", 0.0975, 0, 0.5531], ["Cu", "4i", 0.3028, 0, 0.1475], ["Cu", "4i", 0.4988, 0, 0.2617]]}}, "notes_on_the_results": {"notes": ["The magnetic order is undecided, since the lowest states are too close to rank with confidence. DFT often gives a metal weak moments that the real one lacks, so this one's may not be real."]}, "run_times": {"relaxation_and_ground_state": ["The learned potential PET-MAD, first guess at the structure, which DFT may not use (10 atoms): 11 s on 4 vCPUs (Intel Xeon).", "r²SCAN single point, 2 runs (10 atoms): 10 s (81 k-points, spin-polarised) and 33 s (300 k-points, light settings) on 4 vCPUs.", "r²SCAN single point, 18 runs: from 10 s (10 atoms, 320 k-points, spin-polarised, light settings) to 73 s (20 atoms, 160 k-points, spin-polarised, light settings) on 16 vCPUs, summing to 8.8 min.", "r²SCAN relaxation (10 atoms, 375 k-points, spin-polarised, 5 steps): 26 s on 16 vCPUs (AMD EPYC).", "r²SCAN single point with band energies (10 atoms, 784 k-points, bands at 447 k-points, spin-polarised): 97 s on 16 vCPUs (Intel Xeon).", "r²SCAN single point with density of states (10 atoms, 180 k-points, 1,440-point k-mesh for the density of states, spin-polarised): 14 s on 16 vCPUs (AMD EPYC).", "r²SCAN+SOC single point with density of states (10 atoms, 180 k-points, 1,440-point k-mesh for the density of states): 4.2 min on 16 vCPUs (Intel Xeon).", "Together these used 4.2 vCPU-hours."]}}